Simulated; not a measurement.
{"formula": "CuSe2", "space_group": "C2/m", "property": "plasma frequency and Fermi velocity", "method": {"name": "r²SCAN", "program": "The DFT code and BoltzTraP2 26.3.1", "known_error": "In our tests on 28 metals, its plasma frequencies missed the measured ones by 13% in the median and were mostly too high, most of all in the magnets Fe and FeSn, at 1.7 and 2.6 times the measured."}, "notes": ["BoltzTraP2 interpolated the bands from 334 irreducible k-points. The sums over the Fermi surface are at 300 K, without spin–orbit coupling. The plasma frequency is Drude's, unscreened. All electrons are taken to have one mean free path λ, which isn't calculated. Correlations that make electrons heavier are left out."], "caution": "The crystal's structure or ground state is in some doubt; see the notes after the results.", "structure": {"cell": {"a": 20.544, "b": 3.677, "c": 4.907, "beta": 94.4}, "sites": [["Cu", "2a", 0, 0, 0], ["Cu", "4i", 0.3482, 0, 0.4651], ["Se", "4i", 0.1291, 0, 0.8497], ["Se", "4i", 0.1949, 0, 0.263], ["Se", "4i", 0.4666, 0, 0.6837]], "relaxed_in": "r²SCAN", "starting_structure": "a calculated one from the Alexandria database"}, "values": {"plasma_frequency_eV": 3.98, "rms_fermi_velocity_1e5_m_per_s": 4.99, "resistivity_times_mean_free_path_1e-16_ohm_m2": 16.3, "lowest_plasma_frequency_eV": 1.6, "highest_plasma_frequency_eV": 4.96, "resistivity_times_mean_free_path_along_best_axis_1e-16_ohm_m2": 10.2, "resistivity_times_mean_free_path_along_worst_axis_1e-16_ohm_m2": 75.6}, "measured": ["Measured on CuSe2 (phase not stated): plasma energy 5.4 eV (approximate, free-carrier part with interband transitions removed, reflectivity Drude-oscillator fit)."], "ground_state": {"method": "r²SCAN", "program": "dft", "energy_above_hull_meV_per_atom": 19, "magnetic_order": "none"}, "notes_on_the_results": {"notes": ["The plasma frequency is 4.96 eV at 2° from c, 4.52 along b and 1.60 at 2° from the normal to the bc plane, with a root mean square of 3.98. On their own k-mesh, these sums have 0.50 states per eV and atom at the Fermi level.", "The resistivity times λ is 10.2 × 10⁻¹⁶ Ω m² at 2° from c, 13.8 along b and 75.6 at 2° from the normal to the bc plane, with a harmonic mean of 16.3.", "The remaining notes are on the crystal's structure and ground state.", "Another structure of this formula, a measured one (COD 4105298) in space group Pnnm, lies 16 meV per atom below the crystal."]}, "run_times": {"this_property": ["r²SCAN single point with band energies, 3 runs (9 atoms, 288 k-points): from 13 s (bands at 128 k-points) to 28 s (bands at 320 k-points) on 16 vCPUs (Intel Xeon), summing to 59 s.", "BoltzTraP2, band interpolation and Boltzmann transport, 2 runs (9 atoms, 5 bands): 4 s (128 irreducible k-points) and 4 s (334 irreducible k-points) on 4 vCPUs (Intel Xeon).", "Together these used 16 vCPU-minutes."]}}